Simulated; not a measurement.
{"material": "amorphous SiO₂/largely crystalline HfO₂ with an oxide layer of 50% Sn and 50% Te", "family": "dipole layers between amorphous silica and largely crystalline hafnia", "design": {"dopant": "Sn", "codopant": "Te", "share": 50}, "added_cations_1e14_per_cm2": {"Sn": 3.63, "Te": 3.63}, "method": "Learned potentials made this structure. NEP89 quenched the two films, and PET-MAD relaxed them, and then, with every mass set to 25 u, melted the middle of the stack at 5000 K, held it at 3200 K for 4.5 ps, cooled it to 1400 K in 9 ps and then to 100 K, and relaxed it. r²SCAN at 500 eV (PAW, Γ point, dipole correction) then relaxed it for up to 12 steps, towards 0.12 eV/Å. Atoms tagged 0 stayed where the potentials put them, and those tagged 2 moved as one body. The undoped stacks' and crystalline oxides' values were calculated beforehand in the DFT code, with the same PAW files. A threshold shift is the vacuum step of a blank, which is the same stack with a layer of HfO₂, less this stack's.", "check_against_measurements": "This method missed its check: for six elements, differences between mean shifts were 0.32 V off, where 0.25 was allowed and predicting no change gives 0.44. That supports a large change's direction, and not its size. The other quantities are unchecked. No measured shift was compared for Sn. No measured shift was compared for Te.", "limits": "There is no silicon channel, gate metal or fixed charge, and the layer was put at the interface by hand. The potentials have no explicit long-range electrostatics. PET-MAD's energies favour large dipoles more than r²SCAN's do, so it probably exaggerates differences between layers. The slab's free faces can set its gap. The melt's height is fixed by an assumed volume for each oxide, which the added thickness mostly repeats.", "note": "This is one small glass. Its step scatters from glass to glass by 0.6 to 1.2 V, depending on the layer, so only the mean of many is a prediction. A state's shares are as the DFT code divides it among the atoms, and another division would give other shares.", "zero_of_the_shifts": "The blank only adds HfO₂ to HfO₂, which should shift nothing, yet its vacuum step lies 0.26 ± 0.05 V from that of the stack with no layer, for an unknown cause. So the zero of these shifts is unsure by about that much, and those from the blank were mostly more negative than the measured ones.", "threshold_shift_of_all_cells_V": {"mean": -0.39, "standard_error": 0.078, "cells": 126, "mean_from_the_stack_with_no_layer": -0.134}, "r2SCAN": {"vacuum_step_hafnia_less_silica_eV": -1.484, "slab_gap_eV": 1.986, "highest_filled_state_shares": {"Si": 0.03, "O": 0.54, "Hf": 0.0, "Sn": 0.42, "Te": 0.0}, "lowest_empty_state_shares": {"Si": 0.0, "O": 0.64, "Hf": 0.04, "Sn": 0.03, "Te": 0.28}, "threshold_shift_V": -0.491, "largest_force_left_eV_per_angstrom": 0.147, "dopants": {"Sn": {"effective_coordination_number": 4.43, "oxygen_bond_angstrom": 2.041, "share_of_its_oxygens_on_Si": 0.21, "share_of_its_oxygens_on_Hf": 0.74}, "Te": {"effective_coordination_number": 3.82, "oxygen_bond_angstrom": 1.931, "share_of_its_oxygens_on_Si": 0.44, "share_of_its_oxygens_on_Hf": 0.5}}, "Si_O_Si_bridges": 41, "oxygens_on_one_Si": 14, "O_O_bonds": 0}, "structure_from_the_learned_potentials": {"cell_angstrom": [10.5, 10.5, 30.0], "elements": "Si Si O O O Si O Si Si O O Si O O Si O O O O O O Si O O Si Si Si Si O O O Si O O O O Si O Si O O O O O Si O O O Si O O Si O Si O O Si O O O Si O Si O O O O O Si O Si O O O O Hf O Hf O Hf O O Hf O Hf Hf O O Hf O O O Hf O Hf O Hf O O O Hf O Hf O Hf Hf O Hf O O O O O O O O O O O O Hf O O O O Hf Hf O O Hf O O O Hf Hf Hf O Hf O O Hf O O O O Sn Te Te O O O O O O O Te O O O Sn Sn O O Sn O O Te O", "tags": "011011000100011110110110101111011001110111111100100100111010000011000100212111112222122221121212211111221112212111212121221212121222212221112211111111111111111111111111", "positions_angstrom": [[5.265, 9.789, 6.334], [7.488, 5.807, 9.388], [6.162, 4.082, 13.767], [4.364, 3.748, 6.739], [1.674, 2.889, 17.034], [1.08, 7.256, 11.759], [2.082, 4.79, 7.39], [4.171, 7.804, 8.347], [0.012, 1.104, 7.061], [2.578, 0.217, 12.421], [4.382, 6.175, 8.067], [0.307, 8.926, 6.069], [2.952, 1.602, 7.544], [10.456, 3.563, 14.29], [9.594, 9.19, 11.254], [8.607, 5.368, 10.46], [5.103, 4.973, 16.064], [5.263, 8.869, 7.712], [0.01, 4.008, 11.63], [0.282, 10.292, 11.091], [6.665, 4.502, 8.86], [1.888, 10.055, 11.161], [1.819, 2.931, 9.284], [0.81, 10.486, 6.173], [2.631, 0.159, 14.042], [8.231, 9.89, 6.306], [5.346, 7.274, 13.754], [5.048, 7.129, 10.902], [4.397, 5.94, 13.608], [6.649, 10.445, 15.073], [0.596, 0.721, 8.559], [6.72, 3.081, 12.636], [1.885, 6.371, 12.873], [3.448, 6.298, 5.698], [4.139, 8.991, 5.408], [8.254, 9.858, 11.759], [5.599, 1.006, 14.5], [7.548, 1.9, 9.895], [2.056, 1.378, 8.877], [5.184, 7.976, 12.285], [9.331, 8.374, 9.858], [9.12, 5.582, 13.173], [6.475, 6.812, 10.18], [8.311, 3.127, 12.635], [10.179, 4.995, 10.392], [3.954, 1.95, 18.86], [1.498, 8.148, 5.278], [10.365, 4.466, 8.866], [9.606, 4.052, 13.031], [6.758, 9.815, 5.648], [2.825, 8.132, 7.489], [6.451, 3.057, 9.65], [8.307, 6.558, 8.159], [2.994, 7.885, 5.881], [2.039, 8.431, 11.177], [2.663, 0.329, 9.934], [4.994, 3.833, 14.889], [8.932, 0.849, 6.698], [4.228, 0.209, 14.33], [9.318, 9.075, 5.38], [3.603, 5.219, 6.959], [0.397, 2.699, 6.951], [4.455, 2.186, 7.346], [5.073, 0.924, 6.508], [6.004, 3.452, 11.2], [0.684, 6.268, 10.534], [5.297, 2.321, 8.745], [10.45, 8.149, 7.488], [1.056, 3.74, 8.059], [4.256, 8.116, 9.893], [9.045, 8.014, 8.317], [8.076, 9.159, 7.739], [2.11, 5.606, 24.662], [7.094, 4.267, 19.011], [9.106, 5.606, 24.658], [0.327, 2.153, 15.695], [6.885, 7.125, 14.029], [3.84, 0.643, 20.546], [9.088, 8.893, 15.103], [8.843, 3.022, 18.907], [9.099, 2.797, 24.718], [2.105, 0.356, 24.668], [0.357, 1.648, 24.296], [0.361, 0.394, 22.712], [0.747, 8.772, 15.972], [9.113, 9.485, 23.198], [9.111, 0.358, 24.67], [0.356, 3.121, 22.91], [3.858, 6.896, 24.294], [4.091, 4.468, 18.955], [5.837, 6.798, 20.43], [5.608, 8.046, 24.721], [5.415, 8.426, 19.367], [5.604, 0.356, 24.654], [2.208, 3.258, 18.839], [7.366, 0.389, 22.712], [2.109, 4.234, 23.191], [9.104, 4.381, 21.099], [3.512, 7.387, 19.816], [8.735, 6.966, 20.499], [7.41, 5.512, 20.588], [5.619, 1.657, 20.883], [9.104, 4.232, 23.192], [7.344, 5.642, 22.712], [0.37, 0.911, 20.611], [3.944, 5.624, 20.569], [2.202, 1.805, 20.624], [5.601, 4.236, 23.195], [2.11, 2.798, 24.719], [9.937, 7.65, 17.644], [2.108, 8.048, 24.72], [1.993, 9.254, 14.538], [3.881, 9.771, 19.028], [5.583, 4.373, 21.114], [7.363, 8.367, 22.909], [0.317, 2.742, 19.499], [5.603, 5.604, 24.673], [9.109, 9.735, 21.104], [3.846, 0.387, 22.707], [0.389, 9.991, 19.152], [5.609, 9.478, 23.191], [5.601, 2.796, 24.719], [2.166, 9.767, 21.07], [3.859, 8.363, 22.901], [2.14, 4.671, 21.097], [3.853, 1.647, 24.288], [9.344, 8.513, 19.482], [3.855, 3.11, 22.893], [0.647, 7.489, 20.098], [7.357, 6.896, 24.296], [0.361, 8.367, 22.899], [0.363, 5.644, 22.707], [7.351, 3.116, 22.9], [0.304, 5.52, 20.376], [0.361, 6.9, 24.29], [2.11, 9.484, 23.193], [3.862, 5.64, 22.71], [7.301, 0.445, 20.498], [9.029, 1.289, 14.724], [5.571, 9.637, 21.059], [7.354, 1.65, 24.29], [9.113, 8.046, 24.722], [9.355, 2.618, 17.118], [4.617, 7.846, 15.117], [0.214, 6.942, 15.223], [6.659, 0.202, 10.83], [10.194, 5.78, 17.034], [4.07, 6.604, 16.496], [5.36, 2.334, 15.437], [4.151, 5.789, 11.037], [7.112, 1.7, 18.822], [3.528, 3.743, 14.155], [5.34, 7.338, 17.616], [1.492, 5.202, 18.772], [2.148, 8.274, 17.328], [8.436, 0.055, 15.95], [8.945, 1.638, 20.534], [10.22, 8.031, 12.284], [9.43, 5.128, 18.746], [8.761, 6.932, 14.535], [2.074, 8.7, 19.287], [7.364, 9.27, 19.136], [1.832, 1.373, 14.655], [5.568, 3.008, 19.317], [8.477, 5.822, 16.206], [6.159, 1.561, 13.008], [3.174, 4.921, 12.543], [0.054, 0.092, 16.405]]}, "structure_after_r2SCAN": {"cell_angstrom": [10.5, 10.5, 30.0], "elements": "Si Si O O O Si O Si Si O O Si O O Si O O O O O O Si O O Si Si Si Si O O O Si O O O O Si O Si O O O O O Si O O O Si O O Si O Si O O Si O O O Si O Si O O O O O Si O Si O O O O Hf O Hf O Hf O O Hf O Hf Hf O O Hf O O O Hf O Hf O Hf O O O Hf O Hf O Hf Hf O Hf O O O O O O O O O O O O Hf O O O O Hf Hf O O Hf O O O Hf Hf Hf O Hf O O Hf O O O O Sn Te Te O O O O O O O Te O O O Sn Sn O O Sn O O Te O", "tags": "011011000100011110110110101111011001110111111100100100111010000011000100212111112222122221121212211111221112212111212121221212121222212221112211111111111111111111111111", "positions_angstrom": [[5.265, 9.789, 6.334], [7.5, 5.801, 9.382], [5.956, 4.131, 13.687], [4.364, 3.748, 6.739], [1.39, 2.867, 17.168], [1.036, 7.263, 11.781], [2.082, 4.79, 7.39], [4.171, 7.804, 8.347], [0.012, 1.104, 7.061], [2.485, 0.216, 12.473], [4.382, 6.175, 8.067], [0.307, 8.926, 6.069], [2.952, 1.602, 7.544], [10.425, 3.399, 14.289], [9.563, 9.2, 11.244], [8.602, 5.353, 10.477], [5.194, 5.01, 16.123], [5.263, 8.869, 7.712], [-0.032, 3.861, 11.58], [0.249, 10.303, 11.099], [6.665, 4.502, 8.86], [1.85, 10.063, 11.17], [1.819, 2.931, 9.283], [0.81, 10.486, 6.173], [2.628, 0.128, 14.078], [8.231, 9.89, 6.306], [5.488, 7.306, 13.729], [5.094, 7.156, 10.915], [4.282, 6.172, 13.784], [6.609, 10.442, 15.11], [0.596, 0.721, 8.559], [6.636, 3.106, 12.63], [1.831, 6.451, 12.964], [3.448, 6.298, 5.698], [4.139, 8.991, 5.408], [8.216, 9.883, 11.713], [5.591, 1.035, 14.512], [7.582, 1.918, 9.852], [2.056, 1.378, 8.877], [5.295, 8.029, 12.286], [9.337, 8.355, 9.864], [9.463, 5.564, 13.158], [6.492, 6.822, 10.163], [8.22, 3.228, 12.728], [10.167, 4.941, 10.402], [3.618, 2.007, 18.928], [1.498, 8.148, 5.278], [10.365, 4.466, 8.866], [9.648, 3.952, 13.013], [6.758, 9.815, 5.648], [2.825, 8.132, 7.489], [6.46, 3.055, 9.626], [8.307, 6.558, 8.159], [2.994, 7.885, 5.881], [1.995, 8.433, 11.188], [2.647, 0.342, 9.966], [4.944, 3.862, 14.943], [8.932, 0.849, 6.698], [4.216, 0.251, 14.337], [9.318, 9.075, 5.38], [3.603, 5.219, 6.959], [0.397, 2.699, 6.951], [4.455, 2.186, 7.346], [5.073, 0.924, 6.508], [5.99, 3.422, 11.169], [0.681, 6.2, 10.616], [5.297, 2.321, 8.745], [10.45, 8.149, 7.488], [1.056, 3.74, 8.059], [4.236, 8.084, 9.909], [9.045, 8.014, 8.317], [8.076, 9.159, 7.739], [1.738, 5.635, 24.705], [6.773, 4.307, 19.051], [8.734, 5.635, 24.702], [0.23, 2.052, 15.738], [7.007, 6.862, 13.816], [3.515, 0.676, 20.609], [9.17, 8.711, 15.03], [8.518, 3.0, 18.868], [8.727, 2.826, 24.761], [1.733, 0.384, 24.711], [-0.015, 1.676, 24.339], [-0.011, 0.423, 22.755], [0.76, 8.773, 15.924], [8.74, 9.514, 23.242], [8.739, 0.386, 24.713], [-0.016, 3.149, 22.953], [3.486, 6.925, 24.337], [3.692, 4.544, 19.01], [5.481, 6.859, 20.515], [5.236, 8.075, 24.764], [5.066, 8.48, 19.417], [5.231, 0.384, 24.698], [1.93, 3.28, 18.946], [6.994, 0.418, 22.755], [1.737, 4.262, 23.234], [8.716, 4.434, 21.139], [3.171, 7.456, 19.89], [8.422, 6.945, 20.509], [7.022, 5.557, 20.653], [5.274, 1.712, 20.935], [8.731, 4.26, 23.235], [6.972, 5.671, 22.755], [0.028, 0.979, 20.694], [3.639, 5.716, 20.635], [1.853, 1.862, 20.633], [5.229, 4.265, 23.238], [1.738, 2.827, 24.762], [9.52, 7.754, 17.697], [1.736, 8.077, 24.763], [2.097, 9.163, 14.574], [3.552, 9.826, 19.085], [5.227, 4.402, 21.14], [6.99, 8.395, 22.952], [-0.021, 3.02, 19.635], [5.231, 5.633, 24.716], [8.736, 9.779, 21.166], [3.474, 0.416, 22.75], [0.018, 10.048, 19.251], [5.237, 9.506, 23.234], [5.228, 2.825, 24.762], [1.8, 9.829, 21.12], [3.487, 8.391, 22.944], [1.744, 4.8, 20.925], [3.481, 1.676, 24.331], [8.977, 8.584, 19.587], [3.483, 3.139, 22.936], [0.297, 7.467, 20.107], [6.985, 6.924, 24.339], [-0.011, 8.395, 22.942], [-0.01, 5.672, 22.75], [6.978, 3.145, 22.943], [-0.144, 5.525, 20.472], [-0.011, 6.929, 24.333], [1.738, 9.513, 23.236], [3.49, 5.668, 22.753], [6.948, 0.493, 20.552], [8.997, 1.12, 14.718], [5.215, 9.692, 21.098], [6.982, 1.678, 24.333], [8.741, 8.075, 24.765], [9.134, 2.37, 17.179], [5.083, 7.929, 15.203], [0.362, 6.668, 15.671], [6.699, 0.171, 10.624], [10.011, 6.0, 17.269], [4.174, 6.655, 16.329], [5.351, 2.368, 15.46], [4.236, 5.818, 11.214], [6.754, 1.733, 18.865], [3.416, 3.939, 14.385], [5.169, 7.305, 17.732], [1.014, 5.479, 18.292], [1.851, 8.324, 17.461], [8.394, -0.081, 15.947], [8.624, 1.677, 20.51], [10.177, 8.046, 12.305], [9.101, 5.142, 18.702], [8.833, 6.802, 14.472], [1.721, 8.753, 19.377], [7.025, 9.31, 19.217], [1.792, 1.264, 14.797], [5.238, 3.065, 19.37], [8.572, 5.599, 16.121], [6.143, 1.59, 13.05], [3.154, 5.043, 12.676], [-0.008, -0.003, 16.444]]}, "run_times": ["melt and quench of 2 cells with the learned potential PET-MAD, 64 runs (168 atoms): 2,907 to 5,144 s each on 4 vCPUs (AMD EPYC).", "r²SCAN relaxation, 128 runs (168 atoms): 144 to 926 s each on 16 vCPUs (AMD EPYC, Intel Xeon).", "HSE06 single point, 4 runs (168 atoms): 432 to 620 s each on 16 vCPUs (AMD EPYC)."]}